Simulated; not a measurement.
{"material": "amorphous SiO₂/largely crystalline HfO₂ with an oxide layer of 75% Lu and 25% Ca", "family": "dipole layers between amorphous silica and largely crystalline hafnia", "design": {"dopant": "Ca", "codopant": "Lu", "share": 75}, "added_cations_1e14_per_cm2": {"Ca": 1.81, "Lu": 5.44}, "method": "Learned potentials made this structure. NEP89 quenched the two films, and PET-MAD relaxed them, and then, with every mass set to 25 u, melted the middle of the stack at 5000 K, held it at 3200 K for 4.5 ps, cooled it to 1400 K in 9 ps and then to 100 K, and relaxed it. r²SCAN at 500 eV (PAW, Γ point, dipole correction) then relaxed it for up to 12 steps, towards 0.12 eV/Å. Atoms tagged 0 stayed where the potentials put them, and those tagged 2 moved as one body. The undoped stacks' and crystalline oxides' values were calculated beforehand in the DFT code, with the same PAW files. A threshold shift is the vacuum step of a blank, which is the same stack with a layer of HfO₂, less this stack's.", "check_against_measurements": "This method missed its check: for six elements, differences between mean shifts were 0.32 V off, where 0.25 was allowed and predicting no change gives 0.44. That supports a large change's direction, and not its size. The other quantities are unchecked. No measured shift was compared for Ca. No measured shift was compared for Lu.", "limits": "There is no silicon channel, gate metal or fixed charge, and the layer was put at the interface by hand. The potentials have no explicit long-range electrostatics. PET-MAD's energies favour large dipoles more than r²SCAN's do, so it probably exaggerates differences between layers. The slab's free faces can set its gap. The melt's height is fixed by an assumed volume for each oxide, which the added thickness mostly repeats.", "note": "This is one small glass. Its step scatters from glass to glass by 0.6 to 1.2 V, depending on the layer, so only the mean of many is a prediction. A state's shares are as the DFT code divides it among the atoms, and another division would give other shares.", "zero_of_the_shifts": "The blank only adds HfO₂ to HfO₂, which should shift nothing, yet its vacuum step lies 0.26 ± 0.05 V from that of the stack with no layer, for an unknown cause. So the zero of these shifts is unsure by about that much, and those from the blank were mostly more negative than the measured ones.", "threshold_shift_of_all_cells_V": {"mean": -0.442, "standard_error": 0.078, "cells": 128, "mean_from_the_stack_with_no_layer": -0.178}, "r2SCAN": {"vacuum_step_hafnia_less_silica_eV": -2.439, "slab_gap_eV": 3.869, "highest_filled_state_shares": {"Si": 0.03, "O": 0.92, "Hf": 0.01, "Lu": 0.04, "Ca": 0.0}, "lowest_empty_state_shares": {"Si": 0.0, "O": 0.4, "Hf": 0.6, "Lu": 0.0, "Ca": 0.0}, "threshold_shift_V": 0.134, "largest_force_left_eV_per_angstrom": 0.096, "dopants": {"Ca": {"effective_coordination_number": 5.78, "oxygen_bond_angstrom": 2.378, "share_of_its_oxygens_on_Si": 0.36, "share_of_its_oxygens_on_Hf": 0.73}, "Lu": {"effective_coordination_number": 4.89, "oxygen_bond_angstrom": 2.181, "share_of_its_oxygens_on_Si": 0.48, "share_of_its_oxygens_on_Hf": 0.6}}, "Si_O_Si_bridges": 41, "oxygens_on_one_Si": 14, "O_O_bonds": 0}, "structure_from_the_learned_potentials": {"cell_angstrom": [10.5, 10.5, 29.0], "elements": "Si O Si Si Si O O Si O O Si O O O O O Si O Si O O O O Si O Si Si O O O O Si O O O Si Si Si O O O Si Si Si Si O Si O O O O O O Si O O Si O O O O O O O O O Si O O Si O O Hf Hf O O O O Hf O Hf O O O O O O O Hf O O O O Hf Hf O O O Hf Hf O O Hf Hf O O O Hf O O O O O O O Hf Hf O Hf O O O O O O O O Hf O Hf O Hf Hf O O Hf O Hf O Hf O Hf Hf O O Lu O O O O Lu Ca Ca O O O O Lu Lu O Lu O Lu", "tags": "0001010000011000011101010110001101000011101101101010110000110100111010112122212111221112112122221221222122112211222122111122111212112112212211111111111111111111111", "positions_angstrom": [[4.517, 4.554, 6.18], [3.075, 4.313, 6.873], [4.161, 9.939, 6.197], [8.3, 2.229, 13.539], [8.043, 7.101, 6.262], [3.94, 0.455, 10.263], [4.951, 3.144, 5.523], [3.866, 0.668, 8.678], [1.1, 3.578, 8.54], [8.564, 9.489, 8.628], [5.426, 1.963, 6.54], [9.946, 0.377, 10.423], [7.24, 5.594, 16.253], [9.339, 2.092, 8.268], [1.422, 2.11, 6.432], [8.844, 5.83, 5.666], [1.598, 0.598, 7.013], [8.466, 3.777, 12.998], [3.183, 1.253, 11.473], [7.442, 10.022, 10.975], [9.036, 8.365, 6.324], [7.464, 4.888, 10.914], [6.899, 2.22, 7.106], [6.35, 6.929, 16.516], [2.257, 0.732, 8.492], [6.2, 5.905, 11.121], [8.8, 9.718, 10.22], [7.51, 6.721, 7.76], [4.508, 1.939, 7.894], [8.569, 0.456, 6.371], [2.186, 5.416, 11.951], [0.818, 5.775, 12.754], [5.689, 4.797, 7.286], [3.549, 6.682, 13.674], [2.621, 10.382, 5.977], [6.006, 6.187, 8.059], [9.541, 4.578, 6.381], [8.461, 1.982, 6.887], [6.694, 7.173, 11.918], [5.674, 6.162, 9.618], [9.557, 8.46, 11.056], [9.264, 9.726, 7.161], [3.597, 5.296, 12.779], [10.181, 8.554, 12.552], [1.624, 3.633, 6.987], [0.606, 9.944, 12.69], [0.147, 0.802, 11.802], [5.227, 0.574, 5.725], [9.946, 5.555, 11.922], [0.638, 4.596, 6.122], [4.955, 5.218, 11.925], [5.017, 7.252, 7.338], [0.792, 1.591, 14.941], [4.245, 7.877, 14.551], [9.304, 4.631, 8.015], [4.519, 5.859, 5.189], [5.155, 7.275, 5.712], [0.322, 10.137, 7.206], [6.841, 1.597, 13.397], [3.451, 0.417, 12.854], [6.736, 7.377, 5.328], [0.724, 7.4, 13.001], [4.384, 8.617, 5.29], [4.37, 9.854, 7.836], [7.213, 8.269, 16.136], [9.64, 3.484, 10.471], [8.857, 4.425, 11.546], [8.979, 3.137, 5.865], [5.222, 8.888, 13.845], [10.008, 3.449, 8.9], [3.516, 4.017, 13.778], [10.288, 6.835, 15.779], [3.792, 2.986, 22.291], [2.087, 6.559, 19.707], [9.036, 1.575, 21.806], [3.795, 1.613, 23.766], [2.045, 4.103, 21.989], [0.047, 0.325, 19.425], [0.294, 2.989, 22.286], [5.494, 10.316, 18.373], [5.68, 1.424, 19.575], [0.421, 9.99, 16.458], [5.541, 1.575, 21.805], [3.79, 6.873, 23.736], [5.49, 2.685, 18.069], [1.966, 7.713, 17.977], [7.274, 2.766, 20.086], [2.048, 9.36, 21.977], [5.456, 6.48, 19.714], [9.207, 5.219, 17.935], [7.293, 4.434, 23.81], [0.339, 3.669, 16.402], [3.79, 4.431, 23.811], [0.296, 8.243, 22.257], [5.541, 5.581, 23.375], [9.041, 4.1, 21.994], [3.026, 8.642, 15.348], [3.799, 9.669, 23.795], [9.046, 0.319, 23.383], [9.842, 1.459, 16.385], [5.541, 4.101, 21.999], [0.295, 4.434, 23.804], [7.296, 8.24, 22.262], [3.754, 3.928, 18.289], [0.292, 6.873, 23.729], [5.538, 6.828, 21.783], [1.936, 2.606, 18.181], [9.04, 6.673, 19.605], [5.55, 9.358, 21.98], [2.045, 6.833, 21.779], [3.371, 1.685, 15.144], [5.313, 5.234, 18.059], [7.29, 1.615, 23.767], [0.297, 9.671, 23.795], [0.295, 1.614, 23.756], [0.644, 9.179, 18.391], [3.797, 8.241, 22.259], [7.29, 6.874, 23.738], [8.979, 1.529, 19.764], [4.91, 6.98, 15.769], [9.169, 2.564, 18.032], [8.451, 0.056, 17.002], [9.037, 6.83, 21.78], [7.3, 9.67, 23.801], [7.346, 8.073, 20.084], [2.411, 10.246, 18.744], [0.396, 8.047, 20.128], [2.045, 5.581, 23.368], [5.936, 7.608, 18.012], [7.29, 2.987, 22.292], [0.224, 5.521, 19.97], [7.287, 9.293, 18.29], [9.043, 5.581, 23.37], [7.325, 5.538, 19.753], [7.51, 0.234, 19.725], [5.548, 0.319, 23.384], [2.049, 1.577, 21.804], [0.319, 4.053, 18.5], [9.045, 9.358, 21.978], [2.048, 0.319, 23.381], [3.8, 2.333, 20.041], [1.926, 1.38, 19.696], [2.072, 3.267, 15.152], [3.845, 7.849, 20.033], [9.517, 1.474, 12.748], [2.187, 0.014, 14.552], [0.843, 4.904, 14.145], [4.015, 2.589, 11.668], [8.629, 2.431, 15.138], [8.955, 8.748, 13.621], [9.263, 8.63, 15.809], [2.015, 6.418, 16.082], [3.902, 8.908, 17.776], [1.544, 1.531, 11.455], [0.26, 2.766, 20.18], [3.744, 5.252, 19.968], [9.202, 8.204, 18.144], [4.756, 2.142, 13.547], [7.179, 4.156, 18.155], [1.96, 5.192, 18.196], [9.37, 5.029, 15.622], [3.235, 4.246, 16.366], [6.952, 9.005, 12.699]]}, "structure_after_r2SCAN": {"cell_angstrom": [10.5, 10.5, 29.0], "elements": "Si O Si Si Si O O Si O O Si O O O O O Si O Si O O O O Si O Si Si O O O O Si O O O Si Si Si O O O Si Si Si Si O Si O O O O O O Si O O Si O O O O O O O O O Si O O Si O O Hf Hf O O O O Hf O Hf O O O O O O O Hf O O O O Hf Hf O O O Hf Hf O O Hf Hf O O O Hf O O O O O O O Hf Hf O Hf O O O O O O O O Hf O Hf O Hf Hf O O Hf O Hf O Hf O Hf Hf O O Lu O O O O Lu Ca Ca O O O O Lu Lu O Lu O Lu", "tags": "0001010000011000011101010110001101000011101101101010110000110100111010112122212111221112112122221221222122112211222122111122111212112112212211111111111111111111111", "positions_angstrom": [[4.517, 4.554, 6.18], [3.075, 4.313, 6.873], [4.161, 9.939, 6.197], [8.631, 2.333, 13.528], [8.043, 7.101, 6.262], [4.033, 0.514, 10.256], [4.951, 3.144, 5.523], [3.866, 0.668, 8.678], [1.1, 3.578, 8.54], [8.564, 9.489, 8.628], [5.426, 1.963, 6.54], [10.221, 0.48, 10.333], [7.783, 5.936, 16.296], [9.339, 2.092, 8.268], [1.422, 2.11, 6.432], [8.844, 5.83, 5.666], [1.598, 0.598, 7.013], [8.585, 3.857, 12.93], [3.428, 1.414, 11.464], [7.709, 10.384, 10.966], [9.036, 8.365, 6.324], [7.83, 5.323, 10.95], [6.899, 2.22, 7.106], [6.871, 7.256, 16.546], [2.257, 0.732, 8.492], [6.466, 6.204, 11.096], [8.985, 9.891, 10.169], [7.51, 6.721, 7.76], [4.508, 1.939, 7.894], [8.569, 0.456, 6.371], [2.605, 5.637, 11.996], [1.19, 5.909, 12.747], [5.689, 4.797, 7.286], [3.938, 6.861, 13.819], [2.621, 10.382, 5.977], [6.006, 6.187, 8.059], [9.541, 4.578, 6.381], [8.461, 1.982, 6.887], [6.829, 7.606, 11.728], [5.764, 6.172, 9.638], [9.691, 8.625, 11.058], [9.264, 9.726, 7.161], [3.994, 5.513, 12.853], [10.453, 8.714, 12.493], [1.624, 3.633, 6.987], [0.902, 10.073, 12.581], [0.428, 0.929, 11.713], [5.227, 0.574, 5.725], [10.355, 5.489, 11.945], [0.638, 4.596, 6.122], [5.386, 5.444, 12.073], [5.017, 7.252, 7.338], [1.229, 1.877, 14.936], [4.664, 8.113, 14.602], [9.304, 4.631, 8.015], [4.519, 5.859, 5.189], [5.155, 7.275, 5.712], [0.322, 10.137, 7.206], [7.213, 1.574, 13.463], [3.704, 0.615, 12.866], [6.736, 7.377, 5.328], [0.97, 7.526, 12.888], [4.384, 8.617, 5.29], [4.37, 9.854, 7.836], [7.709, 8.61, 16.176], [9.676, 3.511, 10.467], [9.094, 4.562, 11.55], [8.979, 3.137, 5.865], [5.578, 9.153, 13.869], [10.008, 3.449, 8.9], [3.905, 4.176, 13.775], [10.817, 7.166, 15.817], [4.375, 3.276, 22.324], [2.638, 6.857, 19.736], [9.618, 1.865, 21.839], [4.377, 1.904, 23.799], [2.628, 4.394, 22.022], [0.604, 0.622, 19.437], [0.876, 3.279, 22.32], [6.038, 10.603, 18.444], [6.252, 1.719, 19.61], [0.942, 10.267, 16.45], [6.124, 1.865, 21.838], [4.373, 7.164, 23.77], [6.07, 2.965, 18.104], [2.508, 8.003, 18.016], [7.847, 3.07, 20.134], [2.63, 9.65, 22.01], [5.992, 6.751, 19.753], [9.767, 5.529, 17.984], [7.876, 4.724, 23.843], [0.83, 3.933, 16.449], [4.372, 4.722, 23.845], [0.878, 8.534, 22.291], [6.124, 5.872, 23.408], [9.624, 4.391, 22.028], [3.454, 8.861, 15.42], [4.381, 9.96, 23.829], [9.628, 0.609, 23.416], [10.3, 1.77, 16.384], [6.123, 4.392, 22.033], [0.878, 4.724, 23.837], [7.878, 8.53, 22.295], [4.313, 4.209, 18.302], [0.875, 7.164, 23.762], [6.121, 7.119, 21.816], [2.482, 2.887, 18.203], [9.603, 6.98, 19.634], [6.133, 9.648, 22.013], [2.628, 7.124, 21.812], [3.813, 1.872, 15.19], [5.862, 5.511, 18.094], [7.873, 1.906, 23.8], [0.88, 9.961, 23.829], [0.877, 1.905, 23.79], [1.186, 9.475, 18.398], [4.38, 8.531, 22.292], [7.873, 7.164, 23.771], [9.547, 1.823, 19.797], [5.421, 7.282, 15.817], [9.679, 2.867, 18.065], [8.983, 0.335, 17.043], [9.62, 7.12, 21.813], [7.882, 9.961, 23.834], [7.94, 8.384, 20.123], [2.955, 10.537, 18.76], [0.96, 8.35, 20.155], [2.627, 5.872, 23.401], [6.483, 7.891, 18.064], [7.873, 3.278, 22.326], [0.788, 5.815, 20.012], [7.831, 9.587, 18.336], [9.625, 5.872, 23.403], [7.879, 5.851, 19.798], [8.08, 0.538, 19.748], [6.13, 0.61, 23.417], [2.631, 1.867, 21.837], [0.878, 4.346, 18.544], [9.628, 9.649, 22.011], [2.631, 0.61, 23.415], [4.366, 2.624, 20.065], [2.489, 1.667, 19.716], [2.559, 3.495, 15.209], [4.414, 8.143, 20.07], [9.845, 1.605, 12.72], [2.567, 0.235, 14.632], [1.257, 5.139, 14.195], [4.354, 2.697, 11.612], [9.051, 2.596, 15.1], [9.299, 8.919, 13.642], [9.762, 8.943, 15.811], [2.528, 6.69, 16.121], [4.448, 9.211, 17.803], [1.8, 1.726, 11.424], [0.83, 3.06, 20.213], [4.292, 5.534, 20.001], [9.754, 8.493, 18.163], [5.125, 2.265, 13.493], [7.746, 4.452, 18.217], [2.516, 5.476, 18.232], [9.898, 5.374, 15.7], [3.758, 4.494, 16.392], [7.295, 9.341, 12.694]]}, "run_times": ["melt and quench of 2 cells with the learned potential PET-MAD, 64 runs (163 atoms): 2,431 to 6,362 s each on 4 vCPUs (AMD EPYC, Intel Xeon).", "r²SCAN relaxation, 128 runs (163 atoms): 152 to 1,458 s each on 16 vCPUs (AMD EPYC, Intel Xeon).", "HSE06 single point, 4 runs (163 atoms): 861 to 1,273 s each on 16 vCPUs (AMD EPYC, Intel Xeon)."]}